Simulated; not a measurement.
{"material": "Pnma Ni₂Ge(101) on Ibam Ti₆Ge₅(011)", "family": "joints between two conductors", "design": {"substrate": "Ti6Ge5", "film": "Ni2Ge", "fit": 1}, "method": "One abrupt interface between two stoichiometric slabs in vacuum, at 0 K, with the film strained to the substrate. Indices are on the axes of each space group's standard setting. Each crystal was relaxed beforehand in r²SCAN+rVV10 in VASP. The learned potential PET-MAD ranked its faces and endings, and with D3 chose the arrangement, and but for magnetic metals and some other magnets set the film's thinning and inner displacements and each slab's far face, which DFT holds as they are. r²SCAN+rVV10 in our DFT code (PAW, 480 eV, dipole correction) relaxed up to 6 Å on each side of the interface, and the same atoms of each slab alone, for up to three pairs of endings. The values are those of the pair with the highest work of separation less the cost of its two cuts, which is the potential's less what the bare slabs gain in DFT.", "check_against_measurements": {"summary": "The works were compared with published values for 30 pairs. The 6 pairs of solid elements, whose values rest on estimated surface energies, were 0.27 J/m² off (root mean square), but the 24 of a metal on a carbide, nitride or boride, mostly measured as liquid drops and then raised by 28% (the median by which the solid metals' calculated surface energies exceed their liquids' measured surface tensions), were 1.3 J/m² too high on average, and their differences hardly beat predicting none (1.15 against 1.26 J/m²). The work functions of 41 faces, nearly all of elements, were 0.31 eV off, and 0.11 eV too low on average. Works between other compounds, and the distance, are unchecked. About a fifth of the library was added after this comparison: most of its magnets, ordered alloys and semimetals, every crystal of over 24 atoms, and those with Pr, Nd or a noble gas.", "properties": {"work of separation": {"bar": "missed, with an error in a change of 1.18 J/m², against a bar of 0.45 and 1.44 for predicting no change", "least_change_taken_as_resolved": "1.45 J/m²"}, "contact potential": {"bar": "missed, with an error in a change of 0.41 eV, against a bar of 0.30 and 0.82 for predicting no change", "least_change_taken_as_resolved": "0.45 eV"}}}, "warnings": ["Nothing tests how far the two crystals would react in time, or whether this interface could be grown. Other faces, endings or oxygen contents can give very different values."], "caution": "Some of these results are doubtful; see the notes after them.", "substrate": {"formula": "Ti6Ge5", "space_group": "Ibam", "lattice_lengths_A": [7.916, 16.842, 5.202], "face": "(011)", "cells_in_the_ending": 1, "outer_planes_before_relaxing": "Ti, Ti₂Ge at 0.4 Å, Ti₂Ge at 1.0 Å, Ti at 1.4 Å", "on_the_relaxed_bare_face": "each element's outermost atom lies at a depth of 0.0 Å for Ge and 0.4 Å for Ti", "bare_work_function_eV": 3.82}, "film": {"formula": "Ni2Ge", "space_group": "Pnma", "lattice_lengths_A": [5.055, 3.787, 7.165], "face": "(101)", "cells_in_the_ending": 1, "outer_planes_before_relaxing": "NiGe, Ni₂ at 0.5 Å, NiGe at 1.1 Å, NiGe at 2.1 Å", "on_the_relaxed_bare_face": "each element's outermost atom lies at a depth of 0.0 Å for Ni and 0.1 Å for Ge", "note": "The lattice lengths are the unstrained crystal's, and the bare levels the strained film's.", "bare_work_function_eV": 4.79}, "fit": "2 cells of Ni₂Ge(101) on 1 of Ti₆Ge₅(011), with [010] along [100], in 69.8 Å² and 127 atoms; the film is strained by +4.5% and +0.5% in the plane and −3.1% along its normal", "values": {"work_of_separation_J_per_m2": 4.01, "shortest_distance_across_A": 2.26, "contact_potential_eV": 0.97}, "standard_errors": {}, "definitions": {"work_of_separation_J_per_m2": "The energy to part the interface into two relaxed slabs, with the film still strained.", "shortest_distance_across_A": "The shortest distance between an atom of the substrate and one of the film.", "contact_potential_eV": "The film's work function less the substrate's, on the bare faces that join."}, "search": ["the learned potential PET-MAD, with D3's dispersion, relaxed 96 placings of 6 pairs of endings, and has a work of separation of 4.24 J/m² for this one", "Ti₆Ge₅ ends, before relaxing and in one cell of its face, in Ti, Ti₂Ge at 0.4 Å, Ti₂Ge at 1.0 Å, Ti at 1.4 Å", "Ni₂Ge ends, before relaxing and in one cell of its face, in NiGe, Ni₂ at 0.5 Å, NiGe at 1.1 Å, NiGe at 2.1 Å"], "other_endings": ["in the same DFT with Ni₂Ge ending in NiGe, Ni₂Ge at 0.8 Å, Ni at 1.2 Å, NiGe at 2.3 Å, which ranks 0.30 J/m² behind: contact potential +1.06 eV and work of separation 3.62 J/m², with a bare work function of 4.88 eV for Ni₂Ge and Ni–Ge nearest across (its joined cell's furthest atom, of Ge, moved 1.13 Å)", "in the same DFT with Ti₆Ge₅ ending in Ge, Ti at 0.3 Å, Ti₂Ge at 0.7 Å, Ti₂Ge at 1.4 Å (the cut goes through a plane of Ge₂, and leaves it partly filled, with Ge) and Ni₂Ge ending in NiGe, Ni₂Ge at 0.8 Å, Ni at 1.2 Å, NiGe at 2.3 Å, which ranks 0.63 J/m² behind: contact potential +0.57 eV and work of separation 3.14 J/m², with a bare work function of 4.31 eV for Ti₆Ge₅, a bare work function of 4.88 eV for Ni₂Ge and Ni–Ge nearest across (its joined cell's furthest atom, of Ge, moved 0.52 Å)"], "bonding": "shortest distance across 2.26 Å (Ni–Ge, the film's atom first); contacts within 1.17 times their covalent radii and 0.7 Å of both atoms' shortest: Ni–Ge 8.6 per nm² at 2.26–2.66 Å, Ni–Ti 28.7 per nm² at 2.35–3.02 Å, Ge–Ti 15.8 per nm² at 2.51–3.12 Å, Ge–Ge 1.4 per nm² at 2.62 Å", "structure": {"cell_A": [[7.916, 0.0, 0.0], [3.958, 8.813, 0.0], [0.0, 0.0, 38.4]], "symbols": "Ge Ge Ge Ti Ge Ti Ti Ti Ti Ge Ti Ge Ge Ge Ti Ge Ti Ti Ti Ti Ge Ti Ge Ge Ge Ti Ge Ti Ti Ti Ti Ge Ti Ge Ge Ge Ti Ge Ti Ti Ti Ti Ge Ti Ge Ge Ge Ti Ge Ti Ti Ti Ti Ge Ti Ni Ge Ni Ni Ni Ge Ge Ni Ni Ni Ge Ni Ni Ge Ni Ni Ni Ge Ge Ni Ni Ni Ge Ni Ni Ge Ni Ni Ni Ge Ge Ni Ni Ni Ge Ni Ni Ge Ni Ni Ni Ge Ge Ni Ni Ni Ge Ni Ni Ge Ni Ni Ni Ge Ge Ni Ni Ni Ge Ni Ni Ge Ni Ni Ni Ge Ge Ni Ni Ni Ge Ni", "substrate_atoms": 55, "positions_from_the_learned_potential_A": [[6.17, 7.28, 7.56], [7.95, 3.46, 7.57], [10.49, 8.64, 7.79], [0.94, 0.89, 8.2], [3.29, 1.93, 8.38], [5.93, 2.11, 8.45], [3.89, 6.57, 8.29], [8.06, 8.43, 8.74], [2.05, 4.03, 9.06], [4.67, 4.22, 9.03], [7.0, 5.36, 9.36], [9.52, 6.45, 9.73], [7.93, 2.73, 9.99], [5.56, 7.76, 10.05], [7.08, 0.03, 10.58], [4.73, 1.17, 10.76], [2.06, 1.29, 10.91], [3.96, 5.82, 10.87], [7.92, 7.65, 11.41], [5.84, 3.31, 11.48], [3.18, 3.43, 11.49], [8.8, 4.6, 11.9], [6.34, 5.69, 12.17], [7.91, 1.93, 12.43], [10.29, 6.96, 12.59], [4.86, 8.07, 12.93], [3.19, 0.45, 13.3], [5.87, 0.52, 13.32], [3.96, 5.0, 13.34], [7.92, 6.88, 13.91], [2.06, 2.56, 13.94], [4.75, 2.63, 13.95], [7.04, 3.84, 14.36], [9.52, 4.92, 14.68], [7.92, 1.16, 14.9], [5.56, 6.2, 15.04], [11.01, 7.31, 15.39], [8.68, 8.47, 15.78], [5.99, 8.57, 15.79], [3.99, 4.23, 15.8], [7.92, 6.09, 16.41], [5.88, 1.8, 16.39], [3.17, 1.87, 16.43], [8.8, 3.06, 16.84], [6.34, 4.2, 17.21], [7.9, 0.33, 17.43], [10.28, 5.45, 17.41], [4.78, 6.53, 17.78], [7.06, 7.66, 18.14], [9.85, 7.82, 18.29], [3.87, 3.49, 18.31], [8.24, 5.61, 19.19], [1.97, 1.04, 18.84], [4.64, 1.19, 18.73], [7.01, 2.31, 19.06], [5.97, 1.43, 30.84], [7.94, 6.19, 30.84], [9.92, 5.02, 30.44], [3.99, 3.03, 30.5], [9.92, 7.61, 30.33], [3.99, 0.36, 30.38], [5.97, 3.05, 29.18], [7.94, 4.84, 28.77], [5.97, 0.63, 28.54], [7.95, 7.57, 28.58], [9.92, 6.26, 28.33], [3.99, 2.42, 27.99], [2.01, 4.23, 27.11], [3.99, 0.39, 26.88], [9.92, 7.9, 26.59], [7.94, 5.97, 26.57], [5.97, 1.8, 26.29], [7.95, 3.56, 25.97], [9.92, 6.04, 25.17], [7.96, 7.84, 24.87], [2.01, 3.73, 24.57], [4.02, 1.74, 24.52], [5.96, 0.43, 24.21], [7.92, 5.44, 23.98], [9.83, 7.1, 23.2], [8.04, 3.3, 23.01], [6.01, 2.21, 22.5], [4.13, 0.13, 22.56], [9.89, 4.72, 22.01], [7.86, 6.46, 21.84], [5.99, 0.57, 20.9], [3.62, 2.04, 20.77], [9.84, 7.07, 20.77], [7.56, 4.12, 20.92], [5.5, 4.46, 19.95], [7.84, 8.29, 20.17], [2.01, 1.43, 30.84], [3.99, 6.19, 30.84], [5.96, 5.02, 30.44], [7.95, 3.03, 30.5], [5.97, 7.61, 30.33], [7.95, 0.36, 30.38], [2.01, 3.05, 29.18], [3.99, 4.84, 28.77], [2.01, 0.63, 28.54], [3.99, 7.57, 28.58], [5.97, 6.26, 28.33], [7.95, 2.42, 27.99], [5.97, 4.23, 27.11], [7.94, 0.39, 26.88], [5.97, 7.9, 26.59], [3.99, 5.97, 26.57], [2.01, 1.8, 26.29], [3.99, 3.56, 25.97], [5.97, 6.04, 25.17], [3.98, 7.82, 24.86], [5.99, 3.68, 24.56], [7.98, 1.59, 24.58], [2.06, 0.32, 24.38], [3.96, 5.39, 24.0], [5.92, 7.21, 23.05], [3.97, 3.39, 22.76], [2.11, 2.01, 22.82], [11.66, 8.73, 22.54], [5.82, 4.87, 22.35], [3.91, 6.44, 21.87], [1.95, 0.16, 21.36], [8.24, 1.79, 21.07], [5.84, 6.74, 20.34], [3.38, 5.64, 19.65], [1.69, 3.41, 19.85], [3.95, 8.36, 19.81]], "relaxed_positions_A": [[6.17, 7.28, 7.56], [7.95, 3.46, 7.57], [10.49, 8.64, 7.79], [0.94, 0.89, 8.2], [3.29, 1.93, 8.38], [5.93, 2.11, 8.45], [3.89, 6.57, 8.29], [8.06, 8.43, 8.74], [2.05, 4.03, 9.06], [4.67, 4.22, 9.03], [7.0, 5.36, 9.36], [9.52, 6.45, 9.73], [7.93, 2.73, 9.99], [5.56, 7.76, 10.05], [7.08, 0.03, 10.58], [4.73, 1.17, 10.76], [2.06, 1.29, 10.91], [3.96, 5.82, 10.87], [7.92, 7.65, 11.41], [5.84, 3.31, 11.48], [3.18, 3.43, 11.49], [8.8, 4.6, 11.9], [6.34, 5.69, 12.17], [7.91, 1.93, 12.43], [10.29, 6.96, 12.59], [4.86, 8.07, 12.93], [3.19, 0.45, 13.3], [5.87, 0.52, 13.32], [3.96, 5.0, 13.34], [7.91, 6.88, 13.92], [2.05, 2.56, 13.95], [4.74, 2.63, 13.95], [7.02, 3.84, 14.36], [9.51, 4.94, 14.68], [7.92, 1.15, 14.9], [5.55, 6.2, 15.04], [10.99, 7.33, 15.41], [8.67, 8.47, 15.8], [5.99, 8.58, 15.81], [3.99, 4.22, 15.82], [7.92, 6.1, 16.43], [5.87, 1.79, 16.39], [3.17, 1.88, 16.45], [8.79, 3.0, 16.81], [6.35, 4.18, 17.19], [7.9, 0.33, 17.44], [10.27, 5.43, 17.43], [4.77, 6.53, 17.78], [7.04, 7.65, 18.16], [9.86, 7.81, 18.32], [3.88, 3.49, 18.35], [8.25, 5.61, 19.21], [1.97, 1.07, 18.86], [4.66, 1.2, 18.76], [7.01, 2.31, 19.1], [5.97, 1.44, 30.87], [7.95, 6.2, 30.88], [9.93, 5.03, 30.48], [4.0, 3.04, 30.53], [9.93, 7.62, 30.36], [4.0, 0.37, 30.42], [5.98, 3.06, 29.22], [7.95, 4.85, 28.8], [5.98, 0.63, 28.57], [7.96, 7.58, 28.62], [9.93, 6.26, 28.36], [4.0, 2.43, 28.03], [2.02, 4.24, 27.15], [4.0, 0.4, 26.92], [9.93, 7.91, 26.63], [7.95, 5.97, 26.61], [5.98, 1.81, 26.33], [7.95, 3.57, 26.01], [9.93, 6.05, 25.2], [7.96, 7.88, 24.91], [2.02, 3.75, 24.61], [4.02, 1.75, 24.55], [5.97, 0.44, 24.26], [7.94, 5.44, 24.02], [9.84, 7.13, 23.24], [8.01, 3.32, 23.03], [5.98, 2.19, 22.56], [4.12, 0.1, 22.58], [9.88, 4.74, 22.09], [7.86, 6.48, 21.9], [5.98, 0.56, 20.93], [3.64, 2.02, 20.84], [9.82, 7.06, 20.8], [7.59, 4.14, 20.92], [5.52, 4.46, 19.98], [7.83, 8.3, 20.18], [2.02, 1.44, 30.87], [3.99, 6.2, 30.88], [5.97, 5.03, 30.48], [7.96, 3.04, 30.53], [5.98, 7.62, 30.36], [7.95, 0.37, 30.42], [2.02, 3.06, 29.22], [4.0, 4.85, 28.8], [2.02, 0.63, 28.57], [4.0, 7.58, 28.62], [5.98, 6.26, 28.36], [7.96, 2.43, 28.03], [5.97, 4.24, 27.15], [7.95, 0.4, 26.92], [5.97, 7.91, 26.63], [3.99, 5.97, 26.61], [2.02, 1.81, 26.33], [4.0, 3.57, 26.01], [5.97, 6.05, 25.2], [4.0, 7.86, 24.91], [6.0, 3.71, 24.61], [7.99, 1.62, 24.61], [2.06, 0.33, 24.4], [3.97, 5.42, 24.02], [5.91, 7.22, 23.06], [3.97, 3.42, 22.78], [2.09, 2.04, 22.85], [11.65, 8.76, 22.57], [5.83, 4.85, 22.37], [3.9, 6.47, 21.89], [1.95, 0.18, 21.39], [8.21, 1.81, 21.1], [5.85, 6.74, 20.35], [3.41, 5.66, 19.67], [1.75, 3.43, 19.96], [3.95, 8.35, 19.86]], "largest_force_eV_per_A": 0.031}, "notes_on_the_results": {"warnings": ["The joined cell has rearranged, moving an atom of Ni in Ni₂Ge by 1.5 Å, and another search could end elsewhere."]}, "run_times": ["structure search with the learned potential PET-MAD and D3 (127 atoms): 404 s on 16 vCPUs (Intel Xeon).", "r²SCAN+rVV10 relaxation of a slab in our DFT code, 7 runs (55 to 127 atoms): 65 to 273 s each on 16 vCPUs (Intel Xeon).", "r²SCAN+rVV10 single point of a slab in our DFT code, 3 runs (127 atoms): 280 to 442 s each on 60 vCPUs (Intel Xeon).", "r²SCAN+rVV10 single point of a slab in our DFT code, 4 runs (55 to 72 atoms): 124 to 310 s each on 16 vCPUs (Intel Xeon)."]}